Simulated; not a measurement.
{"formula": "Mg2Zr2Pt3", "space_group": "R3m", "property": "Bader charges", "method": {"name": "r²SCAN, with Bader's analysis of the density", "program": "our DFT code", "known_error": "In our tests on over 100 crystals, our DFT code's and VASP's mean charges of an element differed by 0.01 e in the median, and by about 0.3 e at most, in perchlorates, where our DFT code's match a calculation with all the electrons."}, "notes": ["Sites are numbered by element in the order of the structure's list, and are given only where an element's atoms differ by 0.05 e or more.", "A Bader charge is not an oxidation state: in a salt it's usually smaller, and in an alloy it also counts how the atoms share the space.", "Our own script averages the atoms' charges, and gives any maximum of the density on a bond between two like atoms of a non-metal or metalloid to those atoms.", "Electrons between the atoms, as in an electride, count as an atom's unless the density has a maximum there.", "The values leave out spin–orbit coupling."], "structure": {"cell": {"a": 4.541, "c": 22.16}, "sites": [["Mg", "3a", 0, 0, 0], ["Mg", "3a", 0, 0, 0.4957], ["Zr", "3a", 0, 0, 0.2445], ["Zr", "3a", 0, 0, 0.7502], ["Pt", "3a", 0, 0, 0.3718], ["Pt", "3a", 0, 0, 0.6233], ["Pt", "3a", 0, 0, 0.8726]], "relaxed_in": "r²SCAN", "starting_structure": "a calculated one from the Open Quantum Materials Database"}, "values": {"mean_charges_e": {"Mg": 1.57, "Zr": 1.75, "Pt": -2.21}, "charges_of_unlike_sites_e": {"Mg1": 1.59, "Mg2": 1.54, "Pt1": -2.45, "Pt2": -1.79, "Pt3": -2.4}, "mean_basin_volumes_Å3": {"Mg": 5.9, "Zr": 14.4, "Pt": 30.4}}, "ground_state": {"method": "r²SCAN", "program": "our DFT code", "energy_above_hull_meV_per_atom": 42, "magnetic_order": "none"}, "repeats": [{"of": "Bader's analysis", "report": ["The program critic2 divided VASP's r²SCAN density of our DFT code's structure among the atoms by Bader's method.", "Bader charges, in e, as each element's mean: Mg +1.52, Zr +1.73 and Pt −2.17.", "Where an element's atoms differ, their charges by site are: Pt1 −2.40, Pt2 −1.76 and Pt3 −2.35."]}], "notes_on_the_results": {"notes": ["The remaining notes are on the crystal's structure and ground state.", "Spin–orbit coupling takes the ground state's density of states at the Fermi level from 0.12 to 0.19 per eV per atom."]}, "run_times": {"this_property": ["Our DFT code, r²SCAN single point with Bader charges (7 atoms, 864 k-points): 31 s on 4 vCPUs (AMD EPYC)."]}}